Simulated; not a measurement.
{"formula": "Al5C3N", "space_group": "P6_3/mmc", "property": "point defect", "of": {"defect": "C on Al's site", "site": ["Al", "4f", "1/3", "2/3", 0.0479]}, "method": {"name": "HSE06 supercell at one k-point, with the atoms held where r²SCAN left them after a search in PBEsol, and corrected for its size", "program": "VASP 6.6.1, with our DFT code for the band gap and the permittivities, and pydefect 0.10.1 for the correction", "known_error": "This sort of defect wasn't checked systematically, but donors' levels deeper than 0.1 eV were 0.3 eV from measured ones on average, and anion vacancies' 0.5 eV."}, "notes": ["Only the nearest neighbours are listed, so longer bonds may be left out.", "The remaining notes are on the crystal's structure and ground state.", "A measured crystal that otherwise matches it is reported with a distortion to a lower symmetry, which the calculated one lacks.", "The gap in r²SCAN is typically 20 to 30% too narrow, by our tests."], "caution": "Some of these results are doubtful; see the notes after them.", "values": {"host_band_gap_eV": 2.32, "stable_charges": [1, -1], "transition_levels": [{"charges": "+1/-1", "above_valence_band_eV": 1.85, "below_conduction_band_eV": 0.47}]}, "structure": {"cell": {"a": 3.328, "c": 20.806}, "sites": [["Al", "2c", "1/3", "2/3", 0.25], ["Al", "4e", 0, 0, 0.1541], ["Al", "4f", "1/3", "2/3", 0.0479], ["C", "2a", 0, 0, 0], ["C", "4f", "1/3", "2/3", 0.14], ["N", "2b", 0, 0, 0.25]], "relaxed_in": "r²SCAN", "starting_structure": "a measured one from the Crystallography Open Database"}, "ground_state": {"method": "r²SCAN", "program": "our DFT code", "energy_above_hull_meV_per_atom": 47, "magnetic_order": "none"}, "notes_on_the_results": {"notes": ["Charges from +1 to −1 were calculated, in a supercell of 126 atoms whose images lie 8.8 Å apart. There, at one mean-value k-point, away from Γ, VASP relaxed eleven defect structures with PBEsol, and then, with r²SCAN, the best at each charge that the defect held. A relaxation stops, often at its first step in the second functional, once it is predicted to gain under 4 meV more in the first or 8 meV in the second, and that gain is counted. One that runs out of steps may have up to 50 meV left. The size correction (after Kumagai and Oba) uses a static permittivity of 14 to 25 by axis. Of three sites it is on the one that is lowest at a charge of +1, by 0.40 and 3.98 eV in PBEsol. Its other charges were started only there, and on another site its levels may differ.", "VASP then ran HSE06 on four of the defect's structures and on the perfect cell, with the atoms held. Those are the states that were stable in r²SCAN or might become so, and the hybrid hasn't tested any other charge. The valence-band top is the perfect cell's highest level, moved by r²SCAN's step from its k-point to the true top, and the gap of 2.3 eV is HSE06's by our DFT code.", "As the Fermi level rises through the gap, the defect's charge goes from +1 to −1. (+1/−1) lies 1.85 eV above the valence-band top and 0.47 eV below the conduction-band bottom. It takes more than one electron at once (negative U), and there the charge 0 lies 0.37 eV higher.", "Counting from the valence-band top, the study from r²SCAN's energies, in the same gap, has (+1/−1) at 1.86 eV.", "At a charge of +1, it has 2 C at 1.30 to 1.36 Å, where Al had 4 C at 1.92 to 2.16 Å (of which 2 C are now 3.00 Å away), and lies 0.8 Å off the site. At a charge of −1, it has 1 C at 1.30 Å, where Al had 4 C at 1.92 to 2.16 Å (of which 3 C are now 2.65 to 3.63 Å away), and lies 1.3 Å off the site.", "At a charge of −1, HSE06 leaves a force of 1.2 eV/Å, net of any in the perfect cell, on an atom, so that state might gain up to some tenths of an eV by relaxing.", "The remaining notes are on the crystal's structure and ground state.", "The crystal's relaxation began in space group P6_3mc with 18 atoms in the primitive cell, and ended within 0.03 Å of the higher symmetry of space group P6_3/mmc."]}, "run_times": {"this_property": ["Our DFT code, r²SCAN single point (18 atoms, 98 k-points): 6 s on 4 vCPUs (AMD EPYC).", "Our DFT code, HSE06 single point with band energies (18 atoms, 98 k-points, bands at 1 k-point): 44 s on 16 vCPUs (AMD EPYC).", "Our DFT code, r²SCAN single point with band energies (18 atoms, 162 k-points, bands at 4 k-points): 10 s on 4 vCPUs (AMD EPYC).", "Our DFT code, r²SCAN DFPT Γ-point phonons, permittivity and Born charges with their ground state (18 atoms, 128 k-points, further k-points of its own for the field's response): 25 s on 16 vCPUs (AMD EPYC).", "pydefect, finite-size charge corrections, 15 runs: 2 to 5 s each on 4 vCPUs, summing to 44 s.", "Its runs, timed or not, include those on the perfect crystal, and the semilocal search for the defect's structures."]}}